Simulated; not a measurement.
{"film": "amorphous In–Ga–Zn oxide (In:Ga:Zn = 4:2:3)", "defect": "one H in an oxygen vacancy", "method": "Plane-wave PAW DFT in VASP 6.6.1, with the potentials In_d, Ga_d_GW, Zn, O and H, at 450 eV, in a periodic amorphous cell of about 72 metal atoms, made self-consistent at the one k-point (¼, ¼, ¼). Each run begins with a rough one in PBEsol, which in a charged cell gives a BRMIX warning, as it starts from neutral atoms. Every run is a single point at a structure that r²SCAN relaxed in our DFT code, in a cell that a learned potential had quenched. A defect's structure is a minimum from a search about one site. It needn't be the lowest there, nor its charge the stable one. The cell has one defect for about 100 O, and a uniform background cancels any charge. Its O are matched to the perfect film's by the least movement, which also names any vacant site, and a distance from the defect is from the nearest of that site and its H. r²SCAN and LAK are meta-GGAs, and HSE06 is a screened hybrid. A shift is a core electron's binding energy, as XPS sees it, less its element's mean in the perfect cell. An initial-state shift has no hole, and is that of the depth of r²SCAN's 1s level, for the metals too. A shift with the hole comes from the cost in total energy of taking an electron from one atom's O 1s, In 3d, Ga 2p or Zn 2p shell and out of the cell, while the valence electrons relax, without spin, and the atoms and the other core electrons are held. That cost less the 1s level's depth is set against its mean over eight O, or two atoms of that metal, drawn at random from the perfect cell, and the difference is added to the initial-state shift. A defect's cell is aligned with the perfect one on the levels of the half of the atoms that lie furthest from the defect. The atoms described are any hydroxyl's O, the nearest metal to any H on metal and, where electrons are trapped, the nearby metal or pair of metals whose spheres gain most s electrons in r²SCAN. Beside an H, those must also match the metals that hold the electrons in our DFT code. If that leaves no O or no metal, the most changed one is added, which is that within 4 Å whose 1s level the defect moves most, up or down. In, Ga and Zn count as bonded to O within 2.65, 2.35 and 2.5 Å, and to H within 2.45, 2.2 and 2.25, and H to O within 1.3.", "film's_making": "The film is modelled by 6 cubic, periodic and stoichiometric cells of 168 atoms, with no surface and no hydrogen of their own. A learned potential cooled each from a melt, at 10 K/ps from 1,900 to 700 K, at no pressure. 2 more of this film's cells were dropped for beginning to crystallise. r²SCAN relaxed the cells to zero pressure, though a cube keeps a shear stress of about 1 GPa, and aged them: it put a vacancy (neutral, and +2) or a proton at each O, or a hydride beside each metal atom, relaxed, undid that and relaxed again, and kept any form that was over 0.04 eV lower with no O–O or metal–metal bond. A wider search can still find lower ones. A sputtered or ALD film isn't made so, and its structure may differ.", "known_errors": "An initial-state shift can have the wrong sign beside a defect: in our first 450 or so defects, r²SCAN's hole added 0.4 to 1.0 eV at a hydroxyl, and took 0.3 to 1.0 eV from a metal with trapped electrons, 0.2 ± 0.1 from a hydride's metal and 0.1 ± 0.2 from an O beside a vacancy. Beside a charged defect that was alone, with no free carriers, the shifts would be roughly 0.2 eV higher for each positive charge and lower for each negative one, which can be 100% of them, and that isn't added. The few drawn atoms leave the zero of the shifts with a hole unsure by about 0.04 eV, or 8% of a shift of 0.5 eV. In five defects' cells, a cutoff of 600 eV or four k-points moved r²SCAN's shifts by at most 0.01 eV, or 2% of their mean size. Between gases, such shifts were within about 5% of those of PySCF with all electrons, though each metal had only two or three gases. No larger cell was tried, and no second code has repeated a film.", "lab_check": "Against hydroxyls' measured O 1s shifts in eight crystalline hydroxides and oxyhydroxides, r²SCAN's were 14% (0.16 eV) off on average, mostly too small, which passes our bar of 25%. LAK's and HSE06's were 12% off. In amorphous InGaZnO₄, ZnGa₂O₄ and ZnAl₂O₄, seven separations of O 1s from a metal's line, less the same in that metal's own oxide, were 92% (0.23 eV) off in r²SCAN, which misses that bar, though the sources themselves scatter by 0.1 to 0.3 eV. The shifts of metal–metal bonds in GaSe and InSe had the right sign and were 33% too small, but are too few for a test. No shift at a vacancy or a hydride was checked.", "series": "XPS shifts: single H atoms in oxygen vacancies in amorphous In–Ga–Zn oxide (In:Ga:Zn = 4:2:3)", "cell": {"name": "cell 5, site 151", "atoms_with_no_defect": "In32 Ga16 Zn24 O96", "side_Å": 12.91, "film's_density_g/cm³": 6.04}, "charge": "−1", "hydrogen_is": "H on metal", "metals_about_the_vacant_site_in_the_perfect_film": "In2Zn", "atoms_within_4_Å_of_the_defect_or_described_below,_by_their_numbers_in_this_cell,_xyz_in_Å": "the vacant site: 0.70 -1.28 -0.75; H 167: 0.00 0.00 0.00; Zn 48: 1.47 0.68 -0.49; In 30: -0.89 -1.72 -1.21; In 20: -1.17 0.69 1.43; In 24: 1.54 -1.68 -2.59; O 135: -1.87 -1.24 0.66; O 160: 2.92 -0.38 -1.29; O 109: 0.50 1.88 -1.62; O 90: 0.01 -0.73 2.60; O 106: 2.17 1.00 1.29; O 118: -0.34 2.71 1.35; O 113: -2.44 1.84 0.05; Zn 60: -0.85 2.88 -0.69; O 83: 2.90 -3.54 -0.77; O 144: 0.98 0.04 -3.64; O 104: -1.82 -0.25 -2.66; O 153: -0.44 -3.93 0.81; Ga 43: -0.47 1.16 -3.04; Zn 57: 1.99 -0.48 2.63; In 31: 4.03 -1.83 -0.15; Ga 34: 1.45 2.59 1.76; In 8: -1.25 -2.58 2.29; O 85: -2.50 -3.24 -1.22; O 158: 0.91 -3.04 -4.14; O 101: 3.32 -2.22 -3.59; O 77: 3.61 -1.64 1.96", "about_this_form": ["A wider search in r²SCAN has since found a lower form at this site and charge.", "Its H is bonded as at charge +1, and metals nearby trap the two further electrons. Except in Ga-rich films with no In, such forms nearly always lie over their site's form at +1 in HSE06, even with the Fermi level at the conduction edge."], "atoms": [{"line": "O 1s of atom 118", "is": "the most changed O within 4 Å", "neighbours_(and_how_many_O_each_metal_has)": "Ga at 1.83 Å (4 O), Zn at 2.11 Å (5 O), In at 2.18 Å (5 O), In at 2.32 Å (5 O)", "from_the_defect_Å": 3.04, "in_the_perfect_film": "Ga at 1.80 Å (4 O), Zn at 2.02 Å (5 O), In at 2.05 Å (5 O)", "moved_from_there_Å": 0.34, "initial-state_shift_in_r²SCAN_eV": -0.16, "of_which_the_change_from_the_perfect_film_eV": 0.51, "shift_with_the_hole_eV": {"r²SCAN": -0.22, "LAK": -0.23, "HSE06": -0.23}}, {"line": "Zn 2p of atom 48", "is": "the nearest metal to an H on metal", "neighbours": "O at 1.92, 1.94 and 1.96 Å; H at 1.70 Å; nearest metal Ga at 2.95 Å", "from_the_defect_Å": 1.7, "in_the_perfect_film": "O at 1.92, 1.92, 1.96 and 2.06 Å; nearest metal Ga at 2.97 Å", "moved_from_there_Å": 0.18, "initial-state_shift_in_r²SCAN_eV": 0.16, "of_which_the_change_from_the_perfect_film_eV": 0.56, "shift_with_the_hole_eV": {"r²SCAN": -0.25, "LAK": -0.33, "HSE06": -0.29}}, {"line": "In 3d of atom 30", "is": "a metal with a share of the trapped electrons", "neighbours": "O at 2.16, 2.22 and 2.26 Å; H at 2.28 Å; nearest metal In at 2.80 Å", "from_the_defect_Å": 1.71, "in_the_perfect_film": "O at 2.02, 2.14, 2.17, 2.18 and 2.23 Å; nearest metal In at 3.10 Å", "moved_from_there_Å": 0.31, "s_electrons_gained_in_r²SCAN": 0.17, "initial-state_shift_in_r²SCAN_eV": 0.76, "of_which_the_change_from_the_perfect_film_eV": 0.48, "shift_with_the_hole_eV": {"r²SCAN": 0.17, "LAK": 0.19, "HSE06": 0.19}}, {"line": "In 3d of atom 24", "is": "a metal with a share of the trapped electrons", "neighbours": "O at 2.09, 2.11, 2.16 and 2.30 Å; nearest metal In at 2.80 Å", "from_the_defect_Å": 2.07, "in_the_perfect_film": "O at 2.08, 2.09, 2.10, 2.14 and 2.21 Å; nearest metal Zn at 2.98 Å", "moved_from_there_Å": 0.2, "s_electrons_gained_in_r²SCAN": 0.07, "initial-state_shift_in_r²SCAN_eV": 0.12, "of_which_the_change_from_the_perfect_film_eV": 0.31, "shift_with_the_hole_eV": {"r²SCAN": -0.33, "LAK": -0.38, "HSE06": -0.34}}], "other_atoms_within_4_Å": {"columns": "the atom (and its neighbours), its distance from the defect in Å, its initial-state shift in r²SCAN, and the change in that from the perfect film, in eV", "rows": ["In 20 (5 O and 1 H, was 5 O) 1.98 -0.03 0.07", "O 135 (In4) 2.34 0.29 -0.15", "O 160 (In2Zn2) 2.46 0.31 0.24", "O 109 (GaZn2) 2.53 -0.71 -0.20", "O 90 (In3Zn) 2.70 -0.03 -0.05", "O 106 (GaZn2) 2.71 -0.42 -0.01", "O 113 (In2Zn2) 3.06 -0.49 0.04", "Zn 60 (5 O) 3.08 -0.56 0.30", "O 83 (In3) 3.15 -0.16 -0.31", "O 144 (InGa2) 3.19 -0.33 -0.15", "O 104 (In2Ga2, was InGa2) 3.23 0.51 -0.17", "O 153 (InGaZn) 3.28 -0.19 0.07", "Ga 43 (5 O, was 4 O) 3.28 -0.11 -0.15", "Zn 57 (5 O) 3.33 -0.06 0.04", "In 31 (5 O) 3.43 0.35 -0.21", "Ga 34 (4 O) 3.45 -0.46 0.16", "In 8 (6 O) 3.67 0.05 -0.01", "O 85 (InGa2) 3.79 0.45 -0.35", "O 158 (In2Zn2) 3.84 -0.19 -0.35", "O 101 (In4) 3.98 -0.02 -0.38", "O 77 (In2GaZn) 3.99 0.77 0.04"]}, "initial-state_shifts_in_r²SCAN_of_the_cell's_95_O": {"mean_change_from_the_perfect_film_of_the_15_within_4_Å_eV": -0.08, "greatest_eV": {"here": 1.47, "at_the_same_sites_in_the_perfect_film": 1.41}, "number_over_+0.8_eV": {"here": 1, "at_the_same_sites_in_the_perfect_film": 3}}, "rough_addition_to_the_shifts_beside_the_defect_if_it_were_alone,_with_no_background_or_free_carriers,_as_a_point_charge_in_the_film's_calculated_static_permittivity_eV": -0.2, "mean_seconds_for_one_hole_on_16_vCPUs,_with_the_last_two_starting_from_r²SCAN's_orbitals": {"the start in PBEsol": 253, "r²SCAN": 413, "LAK": 515, "HSE06": 2612}, "run_times": ["r²SCAN ground state, with core levels and field gradients, in VASP, 2 runs (168 atoms): 586 to 657 s each on 16 vCPUs (AMD EPYC, Intel Xeon).", "single points with a core hole in r²SCAN, then LAK, then HSE06, in VASP, 4 runs (168 atoms): 3,382 to 4,244 s each on 16 vCPUs (AMD EPYC, Intel Xeon).", "LAK ground state, with core levels and field gradients, in VASP (168 atoms): 849 s on 16 vCPUs (Intel Xeon).", "HSE06 ground state, with core levels and field gradients, in VASP (168 atoms): 3,800 s on 16 vCPUs (AMD EPYC)."]}